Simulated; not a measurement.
{"formula": "LaAgZnAs2", "space_group": "P3m1", "property": "electric field gradients and quadrupole couplings", "method": {"name": "r²SCAN", "program": "dft", "known_error": "In our tests on 74 crystals, 83 quadrupole couplings of various elements lay typically 10% from the measured ones, and within 25% four times in five, though small ones can be far off."}, "notes": ["The gradients are for atoms at rest. Vzz is the tensor's principal value of largest size. A coupling is the size of eQVzz/h, for the isotope's tabulated quadrupole moment Q (Stone, IAEA, INDC(NDS)-0833, 2021). A site's number counts its element's sites in the structure's order."], "structure": {"cell": {"a": 4.334, "c": 7.013}, "sites": [["La", "1a", 0, 0, 0], ["Ag", "1b", "1/3", "2/3", 0.3516], ["Zn", "1c", "2/3", "1/3", 0.6082], ["As", "1b", "1/3", "2/3", 0.7359], ["As", "1c", "2/3", "1/3", 0.2401]], "relaxed_in": "r²SCAN", "starting_structure": "a calculated one from the Materials Project"}, "values": {"sites": {"La": {"Vzz_1e21_V_per_m2": 1.95, "asymmetry": 0.0, "isotope": "139La", "quadrupole_coupling_size_MHz": 9.71, "highest_NQR_line_MHz": 2.08}, "Ag": {"Vzz_1e21_V_per_m2": 2.43, "asymmetry": 0.0}, "Zn": {"Vzz_1e21_V_per_m2": -1.42, "asymmetry": 0.0, "isotope": "67Zn", "quadrupole_coupling_size_MHz": 4.2, "highest_NQR_line_MHz": 1.26}, "As1": {"Vzz_1e21_V_per_m2": -3.43, "asymmetry": 0.0, "Vzz_axis": "along c (towards a neighbouring Ag)", "isotope": "75As", "quadrupole_coupling_size_MHz": 25.8, "highest_NQR_line_MHz": 12.9}, "As2": {"Vzz_1e21_V_per_m2": 3.46, "asymmetry": 0.0, "Vzz_axis": "along c (towards a neighbouring Zn)", "isotope": "75As", "quadrupole_coupling_size_MHz": 26.0, "highest_NQR_line_MHz": 13.0}}}, "ground_state": {"method": "r²SCAN", "program": "dft", "energy_above_hull_meV_per_atom": 23, "magnetic_order": "none"}, "notes_on_the_results": {"notes": ["By Löwdin's projections, As1's p orbital along the axis of Vzz holds 1.45 electrons, and the two across it 1.43 each on average; As2's p orbital along the axis of Vzz holds 1.40 electrons, and the two across it 1.40 each on average. These counts move charge from anions to cations, so they compare only between sites with like neighbours, and to about 0.03 electron. In our tests an imbalance of under 0.2 electron followed the gradient poorly.", "The remaining notes are on the crystal's structure and ground state.", "At its size, the gap in r²SCAN is typically 20 to 40% too narrow, by our tests, and can be under half the real one."]}, "run_times": {"this_property": ["r²SCAN single point with electric field gradients (5 atoms, 450 k-points): 17 s on 4 vCPUs (AMD EPYC).", "r²SCAN single point (5 atoms, 450 k-points): 18 s on 4 vCPUs (AMD EPYC).", "Together these used 2.3 vCPU-minutes."]}}